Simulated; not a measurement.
{"formula": "Cd2SeS", "space_group": "P-4m2", "property": "point defect", "of": {"defect": "S on Cd's site"}, "method": {"name": "r²SCAN+rVV10 supercell at one k-point, searched from several starting structures in PBEsol, corrected for its size, and set against HSE06's band edges", "program": "VASP 6.6.1, with our DFT code for the band edges and the permittivity, and pydefect 0.10.1 for the correction"}, "notes": ["Charges from +4 to −2 were calculated, in a supercell of 48 atoms whose images lie 11.2 Å apart. There, at one mean-value k-point, away from Γ, VASP relaxed 29 defect structures with PBEsol, and then, with r²SCAN+rVV10, the best at each charge that the defect held. A relaxation stops, often at its first step in the second functional, once it is predicted to gain under 4 meV more in the first or 8 meV in the second, and that gain is counted. One that runs out of steps may have up to 50 meV left. The size correction (after Kumagai and Oba) uses a static permittivity of 9.4.", "The remaining notes are on the crystal's structure and ground state.", "The gap in r²SCAN+rVV10 is typically 20 to 30% too narrow, by our tests."], "caution": "Some of these results are doubtful; see the notes after them.", "values": {"host_band_gap_eV": 1.76, "stable_charges": [2, 1, 0, -1, -2], "transition_levels": [{"charges": "+2/+1", "above_valence_band_eV": 0.06, "below_conduction_band_eV": 1.71}, {"charges": "+1/0", "above_valence_band_eV": 0.46, "below_conduction_band_eV": 1.3}, {"charges": "0/-1", "above_valence_band_eV": 1.43, "below_conduction_band_eV": 0.33}, {"charges": "-1/-2", "above_valence_band_eV": 1.61, "below_conduction_band_eV": 0.15}], "formation_energy_with_fermi_level_at_valence_band_top_eV": {"+2": 1.57, "+1": 1.62, "0": 2.08, "-1": 3.52, "-2": 5.13}, "formation_energy_with_fermi_level_in_mid_gap_eV": 2.08, "growth_for_these_energies": {"favours_the_defect": "most", "chemical_potentials_from_elements_at_0_K_eV": {"S": -0.12, "Cd": -1.45}, "in_equilibrium_with": ["the phases into which the crystal would decompose, in its place", "elemental Se", "solid CdS from the Materials Project", "solid CdSe from the Materials Project"]}, "opposite_growth": {"chemical_potentials_from_elements_at_0_K_eV": {"S": -1.57, "Cd": 0.0}, "in_equilibrium_with": ["the phases into which the crystal would decompose, in its place", "elemental Cd", "solid CdS from the Materials Project"], "adds_to_formation_energy_eV": 2.91}, "unpaired_electrons": {"+2": 0, "+1": 1, "0": 0, "-1": 1, "-2": 0}, "capture_of_a_carrier": {"charge_before": 1, "captures": "electron", "zero_phonon_line_eV": 1.3, "relaxation_energy_eV": 0.57, "mean_phonon_energy_meV": 23, "huang_rhys_factor": 25.3, "classical_barrier_to_nonradiative_capture_eV": 0.23, "emission_peak_if_radiative_eV": 0.73, "emission_width_at_300_K_eV": 0.42}}, "structure": {"cell": {"a": 4.226, "c": 5.973}, "sites": [["Cd", "2g", 0, 0.5, 0.2621], ["Se", "1a", 0, 0, 0], ["S", "1c", 0.5, 0.5, 0.5]], "relaxed_in": "r²SCAN+rVV10", "starting_structure": "a calculated one from the Open Quantum Materials Database"}, "ground_state": {"method": "r²SCAN+rVV10", "program": "our DFT code", "energy_above_hull_meV_per_atom": 7, "magnetic_order": "none"}, "notes_on_the_results": {"notes": ["Aligned by the mean electrostatic potential, HSE06's valence-band top lies 0.31 eV below r²SCAN+rVV10's, and its conduction-band bottom 0.25 eV above r²SCAN+rVV10's, whose gap is 1.20 eV with the supercell's settings. Unless it is said below, a deep level stays put while those edges move, so its depth changes by that edge's shift.", "At a charge of +2, it has 1 S at 2.04 Å and 2 Se at 2.43 to 2.47 Å, where Cd had 2 S at 2.55 Å and 2 Se at 2.63 Å (of which 1 S is now 2.85 Å away). At a charge of +1, with one unpaired electron and 73% of the atoms' spin on two S and one Se, it has 1 S at 2.13 Å and 2 Se at 2.42 to 2.62 Å, where Cd had 2 S at 2.55 Å and 2 Se at 2.63 Å (of which 1 S is now 3.10 Å away), and lies 0.5 Å off the site. At a charge of 0, it has 1 S at 2.38 Å and 2 Se at 2.45 Å, where Cd had 2 S at 2.55 Å and 2 Se at 2.63 Å (of which 1 S is now 3.43 Å away), and lies 0.9 Å off the site. At a charge of −1, with one unpaired electron and 49% of the atoms' spin on one S, it has 1 S at 2.05 Å, where Cd had 2 S at 2.55 Å and 2 Se at 2.63 Å (of which 2 Se are now 2.99 to 3.68 Å away and 1 S is now 3.24 Å away), and lies 1.6 Å off the site, and one S atom has moved 0.8 Å away from the defect's site. At a charge of −2, it has 1 S at 2.11 Å and 1 Cd at 2.50 Å, where Cd had 2 S at 2.55 Å and 2 Se at 2.63 Å (of which 2 Se are now 3.14 to 3.65 Å away and 1 S is now 3.60 Å away), and lies 1.8 Å off the site, and one S atom has moved 1.1 Å away from the defect's site.", "These energies put the crystal 7 meV per atom above its competing phases of other formulas, which is within the functional's error, so it is taken as level with them, which narrows the chemical potentials' range or fixes them.", "At a charge of +1 the defect can capture an electron from the conduction-band bottom, which frees 1.30 eV. The atoms then move, by 4.6 amu^½ Å in mass-weighted distance, and give 0.57 eV to phonons, so the emission peaks at 0.73 eV. Of that relaxation, 0.11 eV is the correction for the cell's size, mostly for the ions' polarisation beyond it. The motion and its forces are only those within the cell. By the forces that set off that motion, the phonons' mean energy is 23 meV, and so the Huang–Rhys factor is 25. That makes the band 0.27 eV wide at half its height in the cold, and 0.42 eV at 300 K. The two states' parabolas cross 0.23 eV up, which is the classical barrier to capture without light. Any error in HSE06's gap passes into these energies. Stiff modes rule the phonons' mean energy, so the Huang–Rhys factor is a lower bound. In our tests in GaN, this method's emission peaks were 0.15 to 0.9 eV too low.", "That near the valence-band top, and at so high a charge, (+2/+1) may not lie in the gap at all, given the error of the correction for the cell's size. That near the conduction-band bottom, and at so high a charge, (−1/−2) may not lie in the gap at all, given the error of the correction for the cell's size.", "The level (+2/+1) lies inside r²SCAN's own valence band, and would leave the gap if it moved with that edge to HSE06's. The level (−1/−2) lies inside r²SCAN's own conduction band, and would leave the gap if it moved with that edge to HSE06's. The charge −1 is stable by only 0.09 eV, which is within this method's error, so it may not be stable at all. Only the nearest neighbours are listed, so longer bonds may be left out."], "on_the_method": {"known_error": "This sort of defect wasn't checked systematically, but donors' levels deeper than 0.1 eV were 0.4 eV from measured ones on average, and anion vacancies' 0.6 eV; formation energies were 0.5 eV off for Schottky and Frenkel pairs, nearly all in halides, and a like calculation of neutral oxygen vacancies was 0.8 eV off."}}, "run_times": {"this_property": ["Our DFT code, r²SCAN single point, 2 runs (4 atoms): 4 s (96 k-points) and 8 s (392 k-points) on 4 vCPUs (AMD EPYC).", "Our DFT code, r²SCAN single point with band energies, 2 runs (4 atoms, 96 k-points): 6 s (bands at 3 k-points) and 7 s (bands at 78 k-points) on 4 vCPUs (AMD EPYC).", "Our DFT code, HSE06 single point with band energies (4 atoms, 245 k-points, bands at 1 k-point): 75 s on 16 vCPUs (Intel Xeon).", "Our DFT code, r²SCAN single point with band energies (4 atoms, 245 k-points, bands at 4 k-points): 10 s on 4 vCPUs (Intel Xeon).", "Our DFT code, r²SCAN DFPT Γ-point phonons, permittivity and Born charges with their ground state (4 atoms, 216 k-points, 1,000-point k-mesh for the density and further k-points of its own for the field's response): 3.3 min on 4 vCPUs (Intel Xeon).", "pydefect, finite-size charge corrections, 28 runs: 2 to 3 s each on 4 vCPUs, summing to 58 s.", "Its runs, timed or not, include those on the perfect crystal, and any on an element, but not those behind its hull of competing phases."]}}